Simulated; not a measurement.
{"subject": "Segregation of Co in place of Ti to the coincidence interface of C54 TiSi2(001) with two sheets of graphene", "series": ["Guests in place of Ti at the coincidence interface of C54 TiSi2(001) with two sheets of graphene, in which the guest changes", "Co in place of Ti at the interfaces of TiSi2 (C54), in which the other material or the faces that meet changes"], "method": "Plane-wave PAW r²SCAN+rVV10, at a cutoff of 510 eV, with no spin–orbit coupling, zero-point energy or entropy. The periodic cell has 111 sites and one guest for every 0.59 nm² of the interface, 8.2 Å from its images. Its size is fixed, and its second interface, whose atoms are held, is 16.0 Å away across the TiSi2. The learned potential PET-OMAT proposed forms at the interface from 48 starts. r²SCAN+rVV10 relaxed 3 of those forms, mostly the likeliest to be lowest. The perfect crystal, in a cell of 96 sites, was searched likewise. Throughout, the perfect crystal included, the guest replaces one Ti atom. It may prefer another sort of site, which isn't compared here. A guest beside a vacancy wasn't tried, and a large one may lie lower there. Nor was it tried on the sites of the C or inside that, where it may lie lower. Relaxations ran to 0.015 eV/Å, looser than the program's default, on 6 k-points with a Gaussian smearing of 0.25 eV. Each energy is a single point on 41 k-points, at a smearing of 0.15 eV, with a search for lower electronic states, extrapolated to no smearing. In those the program solves a few k-points and interpolates to the rest, which isn't its default, and the search's trials take a coarser mesh. The other cells' meshes are about as dense. The other methods are such single points on r²SCAN+rVV10's lowest structures, scaled to their own volume of TiSi2: rev-vdW-DF2 (390 eV, lengths × 1.0059) and RPBE+D4 (390 eV, lengths × 0.9936). Neighbours are an element's atoms up to 1.25 times as far as its nearest. A segregation energy is a form's energy less that of the guest's lowest form in the perfect crystal, so a negative one means that the interface binds it. Whether the guest would dissolve or precipitate isn't tested.", "known_errors": "In our tests on 6 cases at interfaces, twice the area moved the lowest segregation energy by 0.04 eV on average (8% of the mean size, and at most 0.11 eV), and the change in the work of separation by 0.07 eV on average (8% of the mean size, and at most 0.18 eV). Harder searches on other potentials found a form over 0.05 eV lower, in the bulk or at the interface, in none of 20 random cases, and on the faces in 4 of 20. None of those tests had a compound wire or SiO2. ", "lab_check": "Too few measurements could be compared to pass or fail our segregation energies at interfaces. Against the only one, a loosely measured enthalpy at Al's interface with Al₂O₃, r²SCAN bound the guest too weakly, by 57% of the measured size.", "clean_interface": {"method": "r²SCAN+rVV10", "surface_cells_of_wire_and_partner": [1, 4], "angle_between_their_shortest_lattice_vectors_deg": 0.1, "wire_strain_percent": 0, "partner_principal_strains_percent": [-2.8, -3.4], "wire_thickness_A": 16.0, "partner_thickness_A": 6.6, "wire_atoms_in_a_full_layer": 9, "wire_atoms_added_at_the_interface": 0, "wires_outer_layers": [{"atoms": 1, "spacing_from_the_partners_first_layer_A": 2.15}, {"atoms": 8, "spacing_from_the_partners_first_layer_A": 3.26}], "pairs_across_the_interface": {"Si-C": {"shortest_A": 3.19}, "Ti-C": {"shortest_A": 2.44, "within_2.83_A": {"pairs_per_nm2": 10.2, "mean_A": 2.48}}}, "parted_face": "The faces keep the interface's own arrangement or number of atoms, so they aren't both perfect.", "work_of_adhesion_against_a_perfect_face_J_m2": 0.44, "work_of_parting_one_layer_within_the_wire_J_m2": 3.76, "found_by": "learned potentials' searches over translations and the number of the wire's formula units, with the lowest forms relaxed in r²SCAN+rVV10. The orientation and termination were chosen, and the interface was kept sharp.", "antisites": "The clean interface already has Si on a site of the crystal's Ti (2.0 Å from the plane). Sites here are named by their atoms in the clean cell. So a guest or vacancy in such an atom's place is really on the other sublattice, and its binding includes that antisite's removal, while the other element in its place restores the crystal's order."}, "doubts": ["Some of these results are doubtful; see the notes after them."], "in_the_perfect_crystal": [{"form": "in place of Ti", "r²SCAN+rVV10": {"site_without_the_guest": {"neighbours": "10 Si at a mean 2.66 Å and 4 Ti at a mean 3.19 Å", "Voronoi_volume_A3": 14.0}, "guest_to_neighbours_A": {"Si": [2.46, 2.47, 2.47, 2.47, 2.75, 2.76, 2.76, 2.77, 2.79, 2.81], "Ti": [3.2, 3.2, 3.21, 3.21]}, "guest_Voronoi_volume_A3": 13.7, "largest_move_of_the_host_A": 0.08, "guest_Bader_charge_e": -0.18}}], "at_the_interface": [{"form": "in place of Ti, 1.6 Å from the plane (the roomiest site)", "such_places_per_nm2": 1.7, "r²SCAN+rVV10": {"site_without_the_guest": {"neighbours": "7 Si at a mean 2.61 Å, 6 C at a mean 3.48 Å and 3 Ti at a mean 3.25 Å", "Voronoi_volume_A3": 16.3}, "guest_off_that_site_A": 0.47, "guest_to_neighbours_A": {"Si": [2.2, 2.26, 2.41, 2.49, 2.51, 2.53, 2.57], "Ti": [2.93, 2.95]}, "guest_Voronoi_volume_A3": 14.2, "largest_move_of_the_host_A": 0.28, "guest_Bader_charge_e": -0.56, "segregation_energy_eV": -1.19}}, {"form": "in place of Ti, 3.8 Å from the plane (the tightest site)", "such_places_per_nm2": 1.7, "r²SCAN+rVV10": {"site_without_the_guest": {"neighbours": "10 Si at a mean 2.62 Å and 4 Ti at a mean 3.19 Å", "Voronoi_volume_A3": 13.4}, "guest_to_neighbours_A": {"Si": [2.34, 2.38, 2.46, 2.49, 2.55, 2.57, 2.6, 2.69, 2.77], "Ti": [3.03, 3.11, 3.33, 3.36]}, "guest_Voronoi_volume_A3": 12.6, "largest_move_of_the_host_A": 0.23, "guest_Bader_charge_e": -0.31, "segregation_energy_eV": -0.16}}], "lowest_form": {"segregation_energy_eV": {"r²SCAN+rVV10": -1.19, "rev-vdW-DF2": -1.08, "RPBE+D4": -0.75}, "agreement": "The methods agree on the sign. In r²SCAN+rVV10, rev-vdW-DF2 and RPBE+D4 the interface binds the guest. They span 0.44 eV, or 37% of the largest."}, "cohesion": {"method": "The cell is parted between its two materials by 13 Å of vacuum, with a dipole correction, and relaxed. The change in the work of separation is the guest's energy on the faces less that in its lowest form at the interface (Rice and Wang's measure), so a positive one strengthens it and a negative one embrittles it. This is ideal brittle parting, with no plasticity, and it matters only as far as the guest gathers there. r²SCAN+rVV10 relaxed 5 of the potential's forms on the faces. The two materials stay joined at the cell's second interface.", "lab_check": "This sort missed its lab check, of the sign of a guest's effect on adhesion. With the guest in the lowest form that counted on either face, r²SCAN (in some cases r²SCAN+rVV10) had the right sign in 12 of 13 cases where it lowers a measured adhesion, and in 6 of 11 where it raises one (3 of 11 before we found values on oxides' faces unsound, and stopped counting them). With the guest kept on the wire's face those were 9 of 13 and 9 of 11. Most of the measurements are loose, and a bare face can be far more reactive than a real one.", "doubts": ["Some of these results are doubtful; see the notes after them."], "with_the_guest_on_the_face_of_the_wire": {"form": "0.8 Å beneath the outermost plane of the face of TiSi2, with one Ti site left empty 3.0 Å away", "r²SCAN+rVV10": {"site_without_the_guest": {"neighbours": "6 Si at a mean 2.65 Å and 3 Ti at a mean 3.00 Å"}, "guest_off_that_site_A": 2.95, "guest_to_neighbours_A": {"Si": [2.12, 2.19, 2.22, 2.28, 2.29], "Ti": [2.59, 2.82, 2.94]}, "guest_Voronoi_volume_A3": 12.7, "largest_move_of_the_host_A": 0.65, "guest_Bader_charge_e": -1.12, "change_in_work_function_eV": 0.29, "segregation_energy_eV": -1.83}, "change_in_work_of_separation_eV_per_guest": {"r²SCAN+rVV10": -0.64, "rev-vdW-DF2": -0.53, "RPBE+D4": -0.28}, "at_this_coverage": {"r²SCAN+rVV10": {"J_m2": -0.17, "percent_of_the_clean_work": -31.2}}, "agreement": "The methods agree on the sign. In r²SCAN+rVV10, rev-vdW-DF2 and RPBE+D4 it lowers the work of this parting, which may not be the easiest. They span 0.36 eV, or 56% of the largest.", "on_another_form": "In RPBE+D4 the change is that of another of r²SCAN+rVV10's forms there, which lies lower in that method."}, "with_the_guest_on_the_face_of_the_other_material": "No form there counted, so there's no value, though that parting may be the easier one.", "notes_on_the_results": {"doubts": ["So its faces are metastable, and the value of a guest that disturbs them is unsure by up to about 0.4 eV."]}}, "structure": {"about": "The lowest form at the interface, relaxed in r²SCAN+rVV10, in Å, from the guest outwards. The interface is normal to z.", "cell": [[7.103, 4.125, 0.0], [-7.145, 4.125, 0.0], [0.772, -0.391, 22.646]], "atoms": "Co 0.00 0.00 0.00; Si 0.01 -1.39 -1.71; Si -0.03 1.46 -1.73; Si 1.27 2.04 0.17; Si -2.03 1.36 0.48; Si -2.20 -1.09 0.52; Si 2.12 -1.33 0.41; Si 0.00 -2.52 0.53; Ti 2.45 0.16 -1.59; Ti -2.37 0.12 -1.75; Ti -0.51 3.31 1.49; Si -2.26 -2.47 -1.67; C -0.45 0.47 3.76; C 0.74 -0.21 3.76; Si 2.43 -2.58 -1.69; Si -2.40 2.71 -1.71; Si -1.11 -0.55 -3.84; Si 1.20 0.78 -3.78; C -0.45 1.84 3.63; C 0.75 -1.59 3.73; C -1.63 -0.21 3.80; C 1.93 0.48 3.71; Ti 0.04 -4.05 -1.61; C -0.43 -2.27 3.70; C -1.62 -1.59 3.77; C 0.73 2.53 3.54; Ti 1.23 -1.95 -3.84; C 1.93 1.84 3.62; Ti -1.17 2.18 -3.83; Ti -4.58 0.23 0.49; Si 4.69 0.12 0.12; C -2.82 0.48 3.75; C 1.94 -2.28 3.67; C -1.65 2.54 3.65; C 3.12 -0.21 3.75; C -2.83 1.85 3.75; Si -4.69 -1.15 -1.68; C -0.43 -3.64 3.58; C 3.13 -1.59 3.75; Si -1.18 -3.35 -3.79; C -2.81 -2.28 3.74; Si 3.62 -0.53 -3.80; Si -3.59 0.80 -3.85; C -4.00 -0.21 3.61; Ti -3.53 -1.94 -3.80; C -4.00 -1.59 3.65; C 4.30 0.48 3.72; Si 1.24 -0.54 -5.94; Si -1.20 0.79 -5.95; C -5.19 0.48 3.52; Ti -1.15 -1.95 -5.94; Ti 1.20 2.18 -5.93; C 5.49 -0.21 3.63; Si -3.50 -0.56 -5.94; Si 3.55 0.79 -5.93; C -0.38 0.42 6.95; Si -1.15 3.58 -5.94; Si -5.90 -0.55 -3.78; C -0.37 -0.95 6.97; C 0.81 1.11 6.92; C 0.82 -1.64 6.95; C -1.57 1.11 6.98; C 2.00 0.43 6.95; Ti -3.55 2.19 -5.95; C -6.38 -0.21 3.48; C 2.01 -0.95 6.97; C -1.55 -1.64 7.01; C 0.80 2.49 6.90; C -2.75 0.42 7.01; C -1.57 2.49 6.96; C -2.74 -0.95 7.03; C 0.83 -3.01 6.94; C -0.39 3.18 6.92; C 3.18 1.11 7.00; C -1.54 -3.01 7.00; C 3.20 -1.64 7.00; C -0.36 -3.70 6.94; Ti 0.02 0.13 -8.06; C -3.94 1.11 6.99; C -3.93 -1.64 7.00; C 4.37 0.42 7.01; C 4.38 -0.95 7.00; Si -5.95 0.79 -5.94; Si 0.08 -2.62 -8.06; Si 2.37 -1.25 -8.06; Si -2.38 -1.26 -8.06; Si -2.32 1.51 -8.06; Si -0.03 2.87 -8.05; Si 2.43 1.51 -8.06; C -5.13 0.42 6.95; C -5.12 -0.95 6.94; Ti -4.73 0.13 -8.06; Ti 4.77 0.13 -8.06; Si 0.01 -1.27 -10.18; Si 0.03 1.53 -10.18; Si -0.26 -0.99 10.36; Ti -0.40 1.81 10.31; Ti -2.35 0.13 -10.22; Ti 2.39 0.13 -10.23; Si 1.86 0.49 10.36; Ti 2.00 -2.31 10.31; Si -2.32 -2.60 -10.18; Si -2.90 0.48 10.36; Si -2.38 2.86 -10.18; Ti -2.76 -2.32 10.31; Si -0.48 -3.66 10.36; Si -4.74 -1.26 -10.19; Si -4.72 1.53 -10.18; Si 4.48 -0.98 10.36; Si -5.03 -0.97 10.35; Ti -7.10 0.13 -10.22"}, "notes_on_the_results": {"doubts": ["In RPBE+D4, at the interface, the program questioned a state or an energy (dispersion_reference_change)."]}, "run_times": ["r²SCAN+rVV10 stresses of the perfect crystal, for its lattice, in the DFT code (6 atoms): 131 s on 16 vCPUs (AMD EPYC).", "relaxations with the learned potential PET-OMAT, which propose the guest's sites, 3 runs (96 to 111 atoms): 24 to 252 s each on 16 vCPUs (AMD EPYC, Intel Xeon).", "r²SCAN+rVV10 relaxation, 13 runs (96 to 111 atoms): 91 to 3,670 s each on 8 vCPUs (AMD EPYC, Intel Xeon).", "r²SCAN+rVV10 single point, with a search for lower electronic states, in the DFT code, 3 runs (96 to 111 atoms): 346 to 1,223 s each on 8 vCPUs (AMD EPYC, Intel Xeon).", "r²SCAN+rVV10 single point, with a search for lower electronic states, in the DFT code, 4 runs (96 to 111 atoms): 356 to 1,380 s each on 16 vCPUs (AMD EPYC, Intel Xeon).", "rev-vdW-DF2 stresses of the perfect crystal, for its lattice, in the DFT code (6 atoms): 64 s on 16 vCPUs (AMD EPYC).", "rev-vdW-DF2 single point, with a search for lower electronic states, in the DFT code, 5 runs (96 to 111 atoms): 187 to 487 s each on 8 vCPUs (AMD EPYC, AMD EPYC 9755, Intel Xeon).", "RPBE+D4 stresses of the perfect crystal, for its lattice, in the DFT code (6 atoms): 67 s on 16 vCPUs (AMD EPYC).", "RPBE+D4 single point, with a search for lower electronic states, in the DFT code, 5 runs (96 to 111 atoms): 168 to 381 s each on 8 vCPUs (AMD EPYC, Intel Xeon).", "r²SCAN+rVV10 relaxation, 2 runs (111 atoms): 16 to 25 s each on one H100.", "r²SCAN+rVV10 single point, with a search for lower electronic states, in the DFT code (111 atoms): 51 s on one H100.", "rev-vdW-DF2 single point, with a search for lower electronic states, in the DFT code (111 atoms): 22 s on one H100.", "RPBE+D4 single point, with a search for lower electronic states, in the DFT code (111 atoms): 20 s on one H100.", "rev-vdW-DF2 single point, with a search for lower electronic states, in the DFT code (111 atoms): 309 s on 16 vCPUs (Intel Xeon).", "RPBE+D4 single point, with a search for lower electronic states, in the DFT code (111 atoms): 355 s on 16 vCPUs (AMD EPYC 9755)."]}